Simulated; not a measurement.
{"formula": "La2MgSiO6", "space_group": "R-3", "property": "phonon spectrum", "method": {"name": "harmonic phonons by finite displacements in r²SCAN", "program": "The DFT code for the forces and phonopy 4.13 for the interpolation, with our own scripts for the force constants and sums", "known_error": "In our tests of r²SCAN on insulators without moments, the highest optical frequency at Γ, without any longitudinal shift, was typically 1.3% from the measured one (91 crystals) and the entropy at 298 K 1.2% (62), with nine in ten within about 6 and 4%, but one soft polar mode was 30% too low."}, "notes": ["The force constants are from frozen waves at 4 distinct wavevectors, on a superlattice that is at least 10 Å across.", "The LO–TO splitting is from Born charges and ε∞ found by perturbation theory with r²SCAN.", "The sums over the modes are given whether or not the crystal survives to each temperature, and leave out anharmonicity and thermal expansion.", "An instability between the calculated wavevectors could be missed, as could a weak one to a uniform strain.", "The Debye temperature is that of a Debye spectrum with the same mean frequency, and can lie far from the usual one, which rests on the sound waves.", "Wavevectors q are in the reciprocal axes of the conventional cell.", "The remaining notes are on the crystal's structure and ground state.", "The gap in r²SCAN is typically 20 to 30% too narrow, by our tests."], "caution": "Some of these results are doubtful; see the notes after them.", "values": {"has_imaginary_modes": false, "highest_frequency_cm-1": 772, "optical_frequencies_at_gamma_cm-1": [43, 43, 138, 151, 151, 160, 176, 181, 181, 319, 319, 367, 386, 388, 388, 484, 486, 486, 504, 504, 548, 548, 551, 653, 667, 667, 772], "frequencies_at_zone_boundary_cm-1": {"q = (0, 1/2, 1)": [80, 92, 105, 126, 130, 135, 209, 221, 227, 263, 294, 320, 330, 347, 357, 372, 393, 399, 448, 457, 495, 558, 571, 573, 635, 650, 652, 658, 673, 745], "q = (1/2, 0, 1/2)": [100, 107, 118, 118, 130, 131, 165, 188, 196, 218, 237, 297, 331, 368, 376, 377, 385, 394, 466, 477, 546, 548, 553, 562, 570, 612, 618, 628, 762, 764], "q = (0, 0, 3/2)": [114, 114, 119, 119, 132, 146, 192, 192, 213, 213, 239, 324, 343, 368, 379, 379, 379, 379, 477, 477, 548, 548, 551, 563, 563, 611, 619, 619, 760, 762]}, "dispersion_cm-1": {"(ζ, 0, 0)": {"ζ = 0": [0, 0, 0, 43, 43, 138, 151, 151, 160, 176, 181, 275, 319, 320, 367, 386, 388, 455, 484, 486, 486, 504, 504, 548, 551, 626, 653, 667, 757, 772], "ζ = 3/4*": [89, 100, 114, 127, 144, 147, 181, 202, 217, 230, 241, 296, 328, 358, 366, 379, 389, 396, 483, 486, 502, 535, 539, 567, 598, 616, 620, 658, 739, 761], "ζ = 3/2": [80, 92, 105, 126, 130, 135, 209, 221, 227, 263, 294, 320, 330, 347, 357, 372, 393, 399, 448, 457, 495, 558, 571, 573, 635, 650, 652, 658, 673, 745]}, "(ζ, ζ, 0)": {"ζ = 0": [0, 0, 0, 43, 43, 138, 151, 151, 160, 176, 181, 275, 319, 320, 367, 386, 388, 455, 484, 486, 486, 504, 504, 548, 551, 626, 653, 667, 757, 772], "ζ = 1/3*": [90, 102, 103, 117, 141, 150, 194, 209, 226, 263, 278, 290, 312, 347, 365, 372, 390, 414, 462, 482, 507, 536, 558, 571, 614, 624, 629, 655, 725, 753], "ζ = 1/2": [80, 92, 105, 126, 130, 135, 209, 221, 227, 263, 294, 320, 330, 347, 357, 372, 393, 399, 448, 457, 495, 558, 571, 573, 635, 650, 652, 658, 673, 745]}, "(0, 0, ζ)": {"ζ = 0": [0, 0, 0, 43, 43, 138, 151, 151, 176, 181, 181, 269, 319, 319, 369, 388, 388, 452, 484, 486, 486, 504, 504, 548, 548, 609, 667, 667, 750, 772], "ζ = 3/4*": [72, 72, 123, 129, 129, 136, 154, 154, 195, 195, 206, 276, 346, 346, 356, 387, 387, 417, 487, 487, 517, 517, 521, 551, 551, 613, 650, 650, 751, 771], "ζ = 3/2": [114, 114, 119, 119, 132, 146, 192, 192, 213, 213, 239, 324, 343, 368, 379, 379, 379, 379, 477, 477, 548, 548, 551, 563, 563, 611, 619, 619, 760, 762]}}, "density_of_states": {"bin_width_cm-1": 40, "percent_of_modes": [0, 1, 10, 10, 5, 7, 4, 5, 6, 11, 2, 4, 6, 7, 5, 7, 4, 1, 4, 2]}, "mean_frequency_cm-1": 379, "mean_frequency_by_element_cm-1": {"La": 135, "Mg": 377, "Si": 492, "O": 442}, "debye_temperature_of_the_mean_frequency_K": 727, "widest_gap_cm-1": 0, "zero_point_energy_meV_per_atom": 70.5, "vibrational_free_energy_meV_per_atom": {"50 K": 70, "100 K": 69, "200 K": 61, "298 K": 45, "600 K": -37, "1000 K": -200}, "vibrational_entropy_J_per_K_mol_atoms": {"50 K": 1.1, "100 K": 4.3, "200 K": 11.7, "298 K": 18.2, "600 K": 33.0, "1000 K": 45.1}, "isochoric_heat_capacity_J_per_K_mol_atoms": {"50 K": 2.7, "100 K": 7.2, "200 K": 14.3, "298 K": 18.5, "600 K": 22.9, "1000 K": 24.2}, "isochoric_specific_heat_at_298_K_J_per_g_K": 0.434, "mean_on_site_force_constant_N_per_m": {"La": 190, "Mg": 216, "Si": 447, "O": 216}, "rms_displacement_along_one_axis_at_298_K_Å": null, "rms_displacement_along_one_axis_at_0_K_Å": null, "rms_displacement_by_axis_at_298_K_Å": null}, "structure": {"cell": {"a": 5.399, "c": 13.144}, "sites": [["La", "6c", 0, 0, 0.2502], ["Mg", "3a", 0, 0, 0], ["Si", "3b", 0, 0, 0.5], ["O", "18f", 0.0219, 0.4745, 0.2452]], "relaxed_in": "r²SCAN", "starting_structure": "a calculated one from the Alexandria database"}, "ground_state": {"method": "r²SCAN", "program": "dft", "energy_above_hull_meV_per_atom": 38, "magnetic_order": "none"}, "notes_on_the_results": {"notes": ["No mode is imaginary at the wavevectors that were calculated. Between them the interpolation dips to 10i cm⁻¹ in a few modes, which is probably its own error.", "The optical frequencies at Γ are without the shift of the longitudinal modes, which takes none above the highest.", "The zone's boundary is listed only where a wave doubles the cell. The softest mode there has 73% of its kinetic energy on La and 27% on O. O moves furthest.", "The spectrum has no gap wider than 6 cm⁻¹.", "The displacements are unsettled and may be far off, and the sums at 50 to 200 K are less sure than the rest, since they rest on the longest waves, which the interpolation makes too soft.", "The dispersion's lines are in the reciprocal axes of the conventional cell, and run from Γ up to the wave that doubles the primitive cell. A point with * is interpolated, which is least sure for the lowest branches, and can make a real mode imaginary. At ζ = 0 the longitudinal modes have their shift for that direction. Here the interpolation may well make the lowest modes too soft."]}, "run_times": {"this_property": ["r²SCAN single point, 51 runs: from 8 s (10 atoms, 128 k-points) to 43 s (20 atoms, 64 k-points) on 4 vCPUs, summing to 23 min.", "r²SCAN DFPT permittivity and Born charges with their ground state (10 atoms, 98 k-points, further k-points of its own for the field's response): 11 s on 16 vCPUs (Intel Xeon).", "phonopy, phonon spectrum and thermal properties from given force constants (10 atoms): 3 s on 4 vCPUs (Intel Xeon).", "phonopy, phonon density of states from given force constants (10 atoms): 2 s on 4 vCPUs (Intel Xeon).", "phonopy, phonon dispersion from given force constants (10 atoms): 2 s on 4 vCPUs (Intel Xeon).", "Together these used 97 vCPU-minutes."]}}